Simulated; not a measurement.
{"formula": "YCu4Co3O12", "space_group": "Im-3", "property": "altermagnetism and spin splitting", "method": {"name": "r²SCAN+U (U = 2.3 eV on Co)", "program": "dft", "known_error": "Its classing of a given order agreed with a second analysis for all 137 antiferromagnets in our tests, so it is as sure as the calculated order and structure."}, "notes": ["The remaining notes are on the crystal's structure and ground state.", "r²SCAN binds monovalent Cu in oxides too weakly against divalent Cu and the metal, by about 0.1 eV for each Cu atom in our test against measurement. So it makes Cu₂O unstable against CuO and Cu, though the real one is stable.", "r²SCAN+U can choose the wrong magnetic order, or give one to a crystal that really has none."], "caution": "The crystal's structure or ground state is in some doubt; see the notes after the results.", "values": {"is_altermagnet": false, "largest_spin_moment_within_a_sphere_μB": 1.83}, "structure": {"cell": {"a": 7.244}, "sites": [["Y", "2a", 0, 0, 0], ["Cu", "8c", 0.25, 0.25, 0.25], ["Co", "6b", 0, 0.5, 0.5], ["O", "24g", 0, 0.1719, 0.3088]], "relaxed_in": "r²SCAN+U (U = 2.3 eV on Co)", "starting_structure": "a calculated one from the Alexandria database"}, "ground_state": {"method": "r²SCAN+U", "program": "dft", "energy_above_hull_meV_per_atom": 86, "magnetic_order": "antiferromagnetic"}, "notes_on_the_results": {"notes": ["In the calculated order, spins are opposed in half of the Co–Cu pairs at 3.14 Å and in all of the Co–Co pairs at 3.62 Å. The real crystal's pattern can be another.", "It isn't an altermagnet, since a translation takes one spin's atoms to the other's, which makes the two spins' bands the same at every k-point. None of the orders that were searched is one.", "The remaining notes are on the crystal's structure and ground state.", "One compound that might be among its lowest competing phases, Cu₅Co₁₉O₃₂ (structure by analogy, space group R3m, with 56 atoms in its primitive cell), went uncalculated, so the energy above the hull may be too low.", "The crystal has moments on Cu, which has no U, and in our tests on such compounds the gap in r²SCAN+U was typically a third of HSE06's."]}}